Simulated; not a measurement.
{"formula": "Ag3VO4", "space_group": "C2/c", "property": "relaxed structure and ground state", "method": {"name": "BEEF-vdW", "program": "VASP 6.6.1", "in_general": "The crystal is relaxed with density functional theory in VASP, a plane-wave PAW code, using BEEF-vdW, a nonlocal van der Waals functional that was trained on molecules, solids and surfaces, with spin. DFT starts from a learned potential's guess (PET-MAD or PET-OMat) where that lies near the starting structure, and from the starting structure too where the guess goes far. A few collinear magnetic orders are tried wherever a moment survives, and the relaxation keeps the starting symmetry unless such an order lowers it. All this is at 0 K, for perfectly ordered crystals, without zero-point energy, spin–orbit coupling or a Hubbard U. VASP gives the energies, forces and stresses, and our own optimiser moves the atoms and the cell, with the stress corrected for the finite cutoff."}, "values": {"volume_Å3_per_atom": 15.96, "density_g_per_cm3": 5.7, "formation_energy_eV_per_atom": -1.161, "band_gap_eV": 1.1, "least_direct_gap_eV": 1.4, "magnetic_order": "none"}, "structure": {"cell": {"a": 10.719, "b": 5.15, "c": 10.343, "beta": 116.55}, "sites": [["Ag", "4a", 0, 0, 0], ["Ag", "8f", 0.2429, 0.4609, 0.1002], ["V", "4e", 0, 0.5547, 0.25], ["O", "8f", 0.0975, 0.3576, 0.3943], ["O", "8f", 0.1104, 0.25, 0.7052]], "relaxed_in": "BEEF-vdW", "starting_structure": "a measured one from the Crystallography Open Database", "before_relaxation": {"space_group": "C2/c", "cell": {"a": 10.177, "b": 4.979, "c": 10.215, "beta": 115.69}, "sites": [["Ag", "4a", 0, 0, 0], ["Ag", "8f", 0.2398, 0.4592, 0.0977], ["V", "4e", 0, 0.5362, 0.25], ["O", "8f", 0.0936, 0.3343, 0.3973], ["O", "8f", 0.1185, 0.2639, 0.7107]]}}, "measured": ["Measured at 100 K: a = 10.177 Å, b = 4.979 Å, c = 10.215 Å and β = 115.69° (Cloet et al., Chemistry of Materials, 2012; COD 4001677). The relaxed volume is 9.5% larger. In the measured cell, the relaxed fractional coordinates put every atom within 0.13 Å of its measured place."], "notes_on_the_results": {"notes": ["Relaxed Ag₃VO₄: space group C2/c, 16 atoms in the primitive cell, 15.96 Å³ per atom, 5.70 g/cm³", "Neighbours: Ag1 has 4 O (2 at 2.31 and 2 at 2.59 Å, the nearest two 180° apart) [AgO₄ square, uneven bonds, angles 82 to 98°]. Ag2 has 4 O (2 at 2.21, 1 at 2.61 and 1 at 2.65 Å, the nearest two 175° apart) and 1 Ag at 3.05 Å [AgO₄, with angles of 82 to 175°]. V has 4 O (2 at 1.72 and 2 at 1.77 Å) [VO₄ tetrahedron]. O1 has 1 V at 1.72 Å and 3 Ag (1 at 2.21, 1 at 2.59 and 1 at 2.65 Å). O2 has 1 V at 1.77 Å and 3 Ag (1 at 2.21, 1 at 2.31 and 1 at 2.61 Å). The shortest Ag–V distance is 3.25 Å.", "Formation energy: −1.161 eV per atom, from fcc Ag (space group Fm-3m), bcc V (space group Im-3m) and O₂ molecules.", "Magnetism: no moments. No lower state came from starting with parallel or opposed spins.", "Band gap (BEEF-vdW): 1.10 eV, indirect, from a point near k = (0, 0.54, 0) to Γ. The least direct gap is 1.40 eV, at a point near k = (0.03, 0, 0.1). Here k is in the reciprocal axes of the conventional cell."]}, "run_times": {"this_calculation": ["VASP, BEEF-vdW single point, 4 runs (16 atoms): from 49 s (25 k-points, light settings) to 2.3 min (98 k-points) on 32 vCPUs, summing to 5.3 min.", "The learned potential PET-OMat, finite-difference Hessian to precondition DFT's relaxation (16 atoms): 9 s on 4 vCPUs (AMD EPYC).", "VASP, BEEF-vdW relaxation (16 atoms, 25 k-points, 7 steps): 8.3 min on 32 vCPUs (AMD EPYC).", "VASP, BEEF-vdW single point with band energies (16 atoms, 50 k-points, bands at 168 k-points): 10 min on 32 vCPUs (AMD EPYC).", "Together these used 13 vCPU-hours."]}}